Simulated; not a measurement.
{"formula": "RhPdCuGe", "space_group": "F-43m", "property": "orbital make-up of the electronic states", "method": {"name": "r²SCAN, with Löwdin's projections of the states", "program": "our DFT code", "known_error": "In our tests on 61 crystals, our DFT code and VASP agreed within 0.05 eV on a centre and 1 point on a share nine times in ten, but another choice of orbitals often changes a share by 10 to 60% of itself, and typically moves a centre by 0.1 eV, or by 0.3 for an early metal's d and 0.7 for a metal's p."}, "notes": ["Our DFT code projects the states on free atoms' orbitals, made orthogonal by Löwdin's method, and our own script averages over energy, so counts and shares are approximate.", "A shell's centre is the mean energy of the middle 80% of its filled states, over all its element's atoms, and its marks are the means around their 10% and 90% points. Its count includes its share of the bonds, so a formally empty shell has one too.", "Energies are from the Fermi level, and states are counted down to −12 eV, or −17 for Ge 4s and Ge 4p. A shell may have gaps between its marks, so its centre is a mean and needn't be a level. Weight in a distant band can pull a mark far out, and the centre too.", "Densities of states are of both spins, and are converged to about 5%, except beside narrow peaks and in dips. Those at the Fermi level are averaged over about 0.1 eV, so beside a steep edge they take in its tail.", "The rest of the states lies in shells that aren't named, such as most elements' outer s, or in no orbital, as between the atoms. Most metals' empty p shells aren't projected on, so their neighbours' counts and shares take in part of that weight."], "structure": {"cell": {"a": 5.991}, "sites": [["Rh", "4a", 0, 0, 0], ["Pd", "4b", 0.5, 0.5, 0.5], ["Cu", "4c", 0.25, 0.25, 0.25], ["Ge", "4d", 0.75, 0.75, 0.75]], "relaxed_in": "r²SCAN", "starting_structure": "a calculated one from the Alexandria database"}, "values": {"filled_shells": {"Rh 4d": {"electrons_per_atom": 8.5, "centre_eV": -2.91, "lower_mark_eV": -5.5, "upper_mark_eV": -1.1}, "Pd 4d": {"electrons_per_atom": 9.3, "centre_eV": -3.95, "lower_mark_eV": -5.9, "upper_mark_eV": -1.7}, "Cu 3d": {"electrons_per_atom": 9.8, "centre_eV": -2.85, "lower_mark_eV": -4.6, "upper_mark_eV": -1.5}, "Ge 4s": {"electrons_per_atom": 1.4, "centre_eV": -10.07, "lower_mark_eV": -11.2, "upper_mark_eV": -4.2}, "Ge 4p": {"electrons_per_atom": 2.8, "centre_eV": -4.88, "lower_mark_eV": -6.9, "upper_mark_eV": -1.4}}, "states_at_the_fermi_level_per_eV_per_atom": 0.6, "mean_states_per_eV_per_atom_in_ranges_from_the_fermi_level": {"−1.5 to 0 eV": 0.68, "−0.3 to 0 eV": 0.41, "0 to 0.3 eV": 0.57, "0 to 1.5 eV": 0.43}, "shares_at_the_fermi_level_percent": {"Rh 4d": 41, "Ge 4p": 22, "Pd 4d": 18, "Cu 3d": 5, "Ge 4s": 2, "the rest": 12}, "states_at_the_fermi_level_per_eV_per_atom_of_its_element": {"Rh 4d": 0.99, "Pd 4d": 0.43, "Cu 3d": 0.11, "Ge 4s": 0.045, "Ge 4p": 0.52}}, "ground_state": {"method": "r²SCAN", "program": "our DFT code", "energy_above_hull_meV_per_atom": 67, "magnetic_order": "none"}, "notes_on_the_results": {"notes": ["Within 1.5 eV of the Fermi level the density of states, per eV and atom and averaged over about 0.1 eV, is highest (1.73) at the lower end of that range. Within 1.5 eV of the Fermi level it is lowest (0.21) at −0.60 eV."]}, "run_times": {"this_property": ["Our DFT code, r²SCAN single point with density of states (4 atoms, 10×10×10 k-mesh, 19×19×19 k-mesh for the density of states): 20 s on 4 vCPUs (AMD EPYC)."]}}